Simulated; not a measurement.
{"formula": "CeBiBr6", "space_group": "C2/m", "property": "effective masses", "method": {"name": "r²SCAN+rVV10 without spin–orbit coupling or phonons, as the bare bands' conductivity masses, averaged over each edge's carriers at 300 K", "program": "The DFT code and BoltzTraP2 26.3.1"}, "notes": ["A carrier's mass is the harmonic mean over directions.", "The distance to the next band is the least at one k-point, among the states within 0.1 eV of the edge.", "The masses are averaged over magnetic domains.", "Spin–orbit coupling on its heavy atoms can change the masses markedly.", "The moments are held in their order, which a real crystal may have lost at 300 K. Another order, even of nearly the same energy, can halve or double a heavy mass.", "Values are capped at 50 mₑ. A heavier mass is only rough, and the interpolation's noise can make it far too light.", "The remaining notes are on the crystal's structure and ground state.", "r²SCAN leaves the 4f electron of trivalent Ce at the Fermi level, which can make an insulator a metal. A partly filled 4f shell has several states in r²SCAN, and a calculation can end in one that is up to 0.1 eV per atom above the lowest.", "With spin–orbit coupling a gap in r²SCAN+rVV10 is usually too narrow, so it needn't be nearer the real one than the gap without.", "r²SCAN+rVV10 can choose the wrong magnetic order, or give one to a crystal that really has none."], "caution": "Some of these results are doubtful; see the notes after them.", "structure": {"cell": {"a": 7.131, "b": 11.716, "c": 7.125, "beta": 107.14}, "sites": [["Ce", "2a", 0, 0, 0], ["Bi", "2d", 0, 0.5, 0.5], ["Br", "4i", 0.2487, 0, 0.7456], ["Br", "8j", 0.2433, 0.3314, 0.7473]], "relaxed_in": "r²SCAN+rVV10", "starting_structure": "a calculated one from the Alexandria database"}, "values": {"electron_mass_mₑ": 9.9, "electron_masses_by_direction_mₑ": {"at 7° from [10−1]": 3.7, "at 7° from [101]": 33, "along b": "over 50"}, "electron_mass_within_layers_mₑ": 6.7, "electron_density_of_states_mass_mₑ": 10, "effective_density_of_conduction_states_at_300_K_per_cm3": 8.1e+20, "distance_to_the_next_conduction_band_of_its_spin_eV": 0.02, "hole_mass_mₑ": "over 50", "hole_masses_by_direction_mₑ": {"along b": "over 50", "at 8° from a": "over 50", "at 8° from the normal to the ab plane": "over 50"}, "hole_mass_within_layers_mₑ": "over 50", "hole_density_of_states_mass_mₑ": 26, "effective_density_of_valence_states_at_300_K_per_cm3": 3.2e+21, "distance_to_the_next_valence_band_of_its_spin_eV": 1.69}, "ground_state": {"method": "r²SCAN+rVV10", "program": "dft", "energy_above_hull_meV_per_atom": 69, "magnetic_order": "antiferromagnetic", "kind_of_order_is_decided_in_this_method": false}, "notes_on_the_results": {"notes": ["Electrons: 3.69 mₑ at 7° from [10−1], 33.3 at 7° from [101] and 420 along b, with a harmonic mean of 9.90. Within the layers the mass runs from 3.69 mₑ at 7° from [10−1] to 33.3 at 7° from [101], with a harmonic mean of 6.65. Their density-of-states mass, with all bands and valleys, is 10.1 mₑ. At the edge's own wavevector, the next band of its spin lies 0.12 eV higher. Among the states within 0.1 eV of the edge, that vertical distance falls to about 0.02 eV.", "Holes: 6100 mₑ along b, 15000 at 8° from a and 41000 at 8° from the normal to the ab plane, with a harmonic mean of 12000. Within the layers the mass runs from 15000 mₑ at 8° from a to 41000 at 8° from the normal to the ab plane, with a harmonic mean of 22000. Their density-of-states mass, with all bands and valleys, is 25.6 mₑ. At the edge's own wavevector, the next band of its spin lies 1.71 eV lower. Among the states within 0.1 eV of the edge, that vertical distance falls to about 1.69 eV.", "The gap of these bands, 1.08 eV, is well under HSE06's, 3.87, so their edges may be other states than the real ones, or have other shapes.", "The conduction band may be cerium's 4f, which r²SCAN misplaces.", "The magnetic cell is twice as large as the crystal's primitive cell. That folds the bands, so the next band can be the same one, brought from another wavevector.", "The remaining notes are on the crystal's structure and ground state.", "The magnetic order is undecided, since the states that were compared may fill their orbitals differently.", "Beside the open 4f shell of trivalent Ce, the gap in r²SCAN+rVV10 usually opens at the 4f levels, and one of this size was typically a third of HSE06's in our tests."], "on_the_method": {"known_error": "We have no test on magnets or on bands as narrow as its electrons' and holes', whose masses depend strongly on the functional, and whose real carriers often hop as small polarons."}}, "run_times": {"this_property": ["r²SCAN+rVV10 single point with band energies, 4 runs (16 atoms, 90 k-points, spin-polarised): from 30 s (bands at 56 k-points) to 1.9 min (bands at 320 k-points) on 16 vCPUs (Intel Xeon), summing to 5.2 min.", "BoltzTraP2, band interpolation and Boltzmann transport (16 atoms, 8 bands, 309 irreducible k-points): 4 s on 4 vCPUs (Intel Xeon).", "Together these used 83 vCPU-minutes."]}}